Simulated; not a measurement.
{"formula": "Mn2ZnC", "space_group": "R-3m", "property": "magnetic ground state among collinear orders", "method": {"name": "r²SCAN", "program": "dft", "known_error": "On metals of V to Ni other than oxides and halides in our tests, it told rightly whether a magnet has a net moment or is an antiferromagnet in 82 of 96, made strong magnets' net moments 14% too large on average, and gave moments to 13 of 22 that have no magnetic order. Its competing phases and elements may have used any of our builds. Put on one zero, their energies agreed within 0.13 meV per atom in nine of ten, but about one magnetic run in fifty ended in another state."}, "notes": ["The moments are spins alone, and a site's is that within a sphere whose radius is about 0.4 of its atom's shortest bond.", "Moments that are too large can reverse the polarisation's sign, as they do in iron.", "In our tests r²SCAN made most magnetic metals' net moments too large, a few by over half. A weak moment can be several times too large, and even a large one may not be real."], "caution": "Some of these results are doubtful; see the notes after them.", "structure": {"cell": {"a": 2.856, "c": 19.182}, "sites": [["Mn", "6c", 0, 0, 0.2233], ["Zn", "3a", 0, 0, 0], ["C", "3b", 0, 0, 0.5]], "relaxed_in": "r²SCAN", "starting_structure": "a calculated one from the Alexandria database"}, "values": {"magnetic_order": "ferromagnetic", "kind_of_order_is_decided_in_this_method": false, "net_moment_μB_per_formula_unit": 4.97, "magnetisation_T": 1.28, "site_moments_μB": {"Mn": 2.46, "Zn": -0.09, "C": -0.28}, "spin_polarisation_at_fermi_level_percent": -38, "list_of_orders": [{"order": "parallel spins", "energy_meV_per_magnetic_atom": 0}, {"order": "spins opposed in none of the Mn–Mn pairs at 2.72 Å and all at 4.53 Å", "energy_meV_per_magnetic_atom": 4.1}, {"order": "spins opposed in 2/3 of the Mn–Mn pairs at 2.72 Å and 1/3 at 4.53 Å", "energy_meV_per_magnetic_atom": 63}, {"order": "spins opposed in 1/6 of the Mn–Mn pairs at 2.72 Å and 1/6 at 4.53 Å", "energy_meV_per_magnetic_atom": 67}, {"order": "spins opposed in all of the Mn–Mn pairs at 2.72 Å and none at 4.53 Å", "energy_meV_per_magnetic_atom": 141}]}, "ground_state": {"method": "r²SCAN", "program": "dft", "energy_above_hull_meV_per_atom": 28}, "notes_on_the_results": {"notes": ["By their coarse meshes of k-points, the list's energies can be several meV off.", "The polarisation is averaged over about 0.1 eV, and is negative since it favours the minority spin.", "Another structure of this formula, one from OQMD in space group P6_3/mmc, lies 7 meV per atom below the crystal.", "The magnetic order is undecided, since the lowest states are too close to rank with confidence. One of them has opposed spins and no net moment, and the values are for another.", "This is the lowest state found from 16 collinear starts. The list's distances and energies, per Mn, are from rougher runs with fewer k-points, on the structure relaxed from parallel spins. With the two compared states relaxed and with the full k-points, the best other state lies 2.5 meV per Mn higher. The list leaves out further states, from +83 up."]}}